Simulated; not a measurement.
{"title": "Selective deposition: MoCl₅ [molybdenum pentachloride] on a layer of the inhibitor hexyne [3-hexyne] on bare TiN(100)", "layer": {"each_molecule_binds_by": "hexyne → C₆H₉* + ½ H₂", "molecules_in_the_full_cell": 5, "molecules_per_nm2": 2.8, "note": "The layer is taken as given here, whether or not it would form and last at a process's temperature."}, "notation": "A star marks what is bound to the surface, and an inhibitor's group is written as its formula in square brackets.", "series": [{"series": "Selective deposition: MoCl₅ [molybdenum pentachloride] on a layer of hexyne [3-hexyne] on each surface", "what_changes": "the surface"}, {"series": "Selective deposition: each precursor on a layer of hexyne [3-hexyne] on bare TiN(100)", "what_changes": "the precursor"}, {"series": "Selective deposition: MoCl₅ [molybdenum pentachloride] on a layer of each inhibitor on bare TiN(100)", "what_changes": "the inhibitor"}], "method": {"slab": "The slab was cut from the bulk crystal, with 4 atomic layers. The lowest 2 are held at the bulk's places. Its pattern was then repeated in a wider cell. Learned potentials proposed the layer's packing. For this record DFT relaxed all but the 80 held atoms of the slab's 235 (Ti₈₀C₃₀H₄₅N₈₀), in a periodic cell of 13.36 by 13.36 Å at 90° (1.78 nm²) that is 27.5 Å high. Those atoms and that height are the full layer's.", "dft": "Plane-wave PAW DFT, with a cutoff of 510 eV (around which the plane waves fade out), a 2×2 mesh of k-points shifted from Γ by 0.5 and 0.5 of a step, Gaussian smearing of 0.2 eV and a dipole correction. Each gas is one molecule in a box, at the same cutoff. Structures were converged on r²SCAN+rVV10's own forces, to 0.05 eV/Å, or at worst 0.1, unless a doubt says otherwise, by our optimiser, in which a learned potential only chooses the next point. Each energy is then a single point with a search for lower electronic states, magnetic ones included. The values in optB88-vdW and rev-vdW-DF2 are such single points on r²SCAN+rVV10's structures, and not those methods' own minima or saddles.", "search": "The structures were proposed by the potential PET-MAD (PET-MAD-S 1.6, learned from r²SCAN without spin), with D3(BJ) added. For binding, the whole precursor was dropped on the layer from up to 24 starts, and the lowest were briefly annealed with the layer. A reaction's own start counts as bound too, unless the potential's way in to it has a hump that would hinder it. A lower start behind such a hump is noted, or listed as a reaction if it binds by over 1.8 eV. Each search's energies count from the lowest, in DFT, of a few forms of the layer alone, among them any lower one that it had itself made. These reactions were searched, unless a note says otherwise: the sort that is fastest on the clean face and up to two others, at the roomiest places that the layer leaves, and the likeliest of a few sorts of attack on the inhibitor. For each, the precursor was lowered into the layer from up to 24 starts, held with its bonds half made, and annealed. The lowest structures were climbed to saddles, or scanned along those bonds. Where the top was low, the precursor was also drawn back out by stages, to look for a higher point on its way in. DFT then converged the best path's top and its products, but didn't follow the path between them. A saddle has a negative curvature in DFT along the reacting bonds, and may have soft unstable motions besides. Where none was reached, the top is a structure that springs held, without the springs' energy, which can lie above or below the true saddle. Where the way in has a top too, the values are for the one whose free energy at 500 K is estimated to be higher, and each rate takes whichever is higher by its own method and temperature. A second learned potential also annealed some of the best structures, and its structure is used where DFT found that clearly lower. A lower pose or path, or another reaction altogether, may exist.", "states": "All of these are r²SCAN+rVV10's, unless a key names another method. An atom's number is its place in the cell, and a bonded neighbour is any atom within about 1.3 times the sum of the covalent radii, which at a saddle can be a mere contact. Energies count from the surface before the step, with any arriving gas far away. The dipole is the whole cell's, and is positive where its positive end is on top. The room above a site is the mean distance to the inhibitors' nearest heavy atom from points 1.5, 3 and 4.5 Å above it, each counted up to 6 Å.", "rates": "Rates are by transition-state theory, from each named method's energies on r²SCAN+rVV10's structures, with a value for each temperature. The spread is the range of the methods' logarithms. rev-vdW-DF2 and optB88-vdW are close kin, so their agreement shows little. Gases are ideal, with their translation, rigid rotation, symmetry number and spin. Estimated vibrations come from a rule of ours, which turns a gas's rigid motions into soft vibrations and is fitted to calculated ones, so their prefactors are only typical ones. On 919 calculated states, most of them outside that fit, it misses the free energy's thermal part by 12% on average (about 13-fold in a rate at 280 °C), and by far more with bulky ligands, so it's shifted to match a like calculated state where there is one. Every site is taken to cover 0.2 nm², to match the calculated one, to ignore its neighbours and to trap each molecule that strikes it while it's empty. Desorption follows from that by detailed balance. “At once” marks a constant over kT/h, about 10¹³ s⁻¹, where this theory fails and no spread is given. Tunnelling, other conformers and a weakly bound molecule's free gliding are left out, so the spread isn't the whole error. These are single steps on an ideal face, and not rates of growth."}, "known_errors": ["This method's transition states missed our check against measurements: r²SCAN+rVV10 put 18 of 19, mostly of small molecules on silicon and metals, lower against the gas than experiments do, and was off by 0.38 eV on average (76% of their mean size, or 3.7 decades in a rate at 250 °C), and rev-vdW-DF2 by 0.30 eV (59%). A second check judged r²SCAN+rVV10's mean errors by pass marks that we fixed beforehand. Its measurements are mostly of small molecules, and its desorptions mostly of weakly bound ones, near 200 K. The 55 free-energy barriers to desorption from metals were 22% off, mostly too high, which passes, but is no better than guessing one value for all (rev-vdW-DF2 was 30% off, mostly too low, and misses). Without Au and Ag r²SCAN+rVV10's error is 32%, which would miss. The 31 on bare oxides and graphite were 18% off, which passes (rev-vdW-DF2 was 29% off, and misses). The 20 prefactors of desorption were 1.5 decades off, mostly too high, which only just passes, but is no better than guessing one value for all. The 16 free-energy barriers to a first reaction on metals were 26% off, mostly too low, which misses (rev-vdW-DF2 was 26% off, mostly too low, and misses). The 14 free-energy barriers to a layer's decomposition on metals were 51% off, mostly too high, which misses, and is no better than guessing one value for all (rev-vdW-DF2 was 50% off, and misses). The worst was four times too high, in a perfect layer that left its fragments no free site, and 3 more layers gave no value. The 10 chances that a precursor reacts at a collision were 4.2 decades off, too high in 8, which misses, and is no better than guessing one value for all (rev-vdW-DF2 was 4.0 decades off, too high in 8, and misses). About half of those references are our estimates from the dose that saturates a face, whereas the calculation is for its best site. The 12 chances that H₂ or CH₄ reacts at a collision with a metal were 1.6 decades off, too high in 12, which passes (rev-vdW-DF2 was 1.0 decades off, too high in 10, and passes). The 43 full layers' densities were 27% off, which misses. On metals the outcome was right for 42 of 43 molecules that react on heating, and 18 of 27 that leave whole, which misses. Another 5 of its slowest cases hadn't ended. No rate was checked for a precursor of Mo, Ru or Hf, on a native oxide, or for any precursor on a layer.", "The layer is one packing in a small periodic cell, on an ideal slab, and a missing molecule repeats in every cell. A real layer has a range of gaps, and boundaries and dirt, and can spread aside to make room. A co-reactant can also change it, as by hydrolysing a silane's remaining ligands. So these numbers don't say whether a real film grows. No barrier in a layer has been checked against a measurement.", "Forty cases on layers were searched again, from another seed and with twice the effort. In r²SCAN+rVV10, 76 bound states moved by 0.06 eV on average (5% of the binding), and three were lower by 0.2 to 0.9 eV. 126 reactions' tops moved by 0.15 eV (13% of their mean distance from the gas's level): 12 were lower by 0.2 to 1.3 eV, and 14 higher by 0.2 to 1.0. So the fastest rate at 250 °C moved over a hundredfold on 17 of 75 faces. Both searches share their potentials and their rules for sites, and can miss the same path.", "Outside the rates, energies are electronic ones, extrapolated to no smearing, with no zero-point, thermal or entropy terms and no spin–orbit coupling. They hold for this slab and coverage, and the slab's size wasn't varied for this case.", "These are calculated steps on ideal slabs, and no forecast of whether or where a film grows, even where the methods agree. A rule that we built on such steps called 22 of 50 published cases of selective deposition rightly (44%), where always saying “no selectivity” gets 25."], "on_the_full_layer": {"the_layer_alone": {"room_above_the_roomiest_site_Å": 3.0, "work_function_eV": 3.19, "dipole_e_Å": -0.67}, "binding": {"value": {"quantity": "adsorption energy of the whole precursor, which is negative where it binds", "eV": {"r²SCAN+rVV10": -2.99, "optB88-vdW": -2.3, "rev-vdW-DF2": -1.98}, "agreement": "The slab's 3 methods with dispersion agree on the sign, and span 1.01 eV, or 34% of r²SCAN+rVV10's value."}, "held_by": "bonding of its Cl to the face's Ti and bonding of its Mo to an inhibitor's C", "shortest_distances_Å": {"its Mo to an inhibitor's C": 2.68, "its Cl to the face's Ti": 2.46}, "height_of_its_Mo_above_the_undisturbed_layer's_highest_heavy_atom_Å": -0.6, "bader_charge_of_the_bound_molecule_e": -1.39}, "reactions": [{"sort": "scission of its Mo–Cl bond", "equation": "MoCl₅ → MoCl₄* + Cl*", "outcome": "Its products didn't keep their bonds as DFT relaxed them."}], "not_searched": ["No attack on the inhibitor was searched, since none of the usual sorts suits it and this precursor."], "rates": {"celsius": [250, 400, 550], "gas_pressure_Pa": 10, "log10_collisions_with_a_site_per_second": [4.1, 4.1, 4.0], "the_whole_molecule": {"vibrations": "estimated", "entropy_of_adsorption_J_per_mol_K_at_400_C_and_1_bar": -218, "desorption": {"log10_prefactor_per_second_at_400_C": 19.3, "arrhenius_activation_energy_eV_at_400_C": {"r²SCAN+rVV10": 2.9, "rev-vdW-DF2": 1.89, "optB88-vdW": 2.21}, "log10_rate_constant_per_second": {"r²SCAN+rVV10": [-8.7, -2.4, 1.5], "rev-vdW-DF2": [1.0, 5.1, 7.7], "optB88-vdW": [-2.1, 2.7, 5.7], "spread": [9.7, 7.5, 6.2]}}, "log10_share_of_sites_taken_if_it_did_not_react": {"r²SCAN+rVV10": [0.0, 0.0, 0.0], "rev-vdW-DF2": [0.0, -1.1, -3.6], "optB88-vdW": [0.0, 0.0, -1.7], "spread": [0.0, 1.1, 3.6]}}}, "notes_on_the_results": {"doubts": ["No reaction with lasting products was found, which doesn't show that there is none."]}}, "on_the_layer_with_one_molecule_missing": {"doubts": ["Some of these results are doubtful; see the notes after them."], "the_layer_alone": {"room_above_the_roomiest_site_Å": 3.6, "work_function_eV": 3.14, "dipole_e_Å": -0.61}, "binding": {"value": {"quantity": "adsorption energy of the whole precursor, which is negative where it binds", "eV": {"r²SCAN+rVV10": -5.36, "optB88-vdW": -4.77, "rev-vdW-DF2": -4.52}, "agreement": "The slab's 3 methods with dispersion agree on the sign, and span 0.84 eV, or 16% of r²SCAN+rVV10's value."}, "held_by": "bonding of its Cl to the face's Ti and bonding of its Mo to the face's N", "shortest_distances_Å": {"its Cl to the face's Ti": 2.38}, "height_of_its_Mo_above_the_undisturbed_layer's_highest_heavy_atom_Å": -2.4, "bader_charge_of_the_bound_molecule_e": -1.52, "notes": ["rev-vdW-DF2's values are less sure, since the program warned of the bound precursor and the layer alone (density in vacuum)."]}, "reactions": [{"sort": "scission of its Mo–Cl bond", "equation": "MoCl₅ → MoCl₄* + Cl*", "outcome": "Its products didn't keep their bonds as DFT relaxed them."}], "not_searched": ["No further reaction was searched, since in the learned potential the precursor reacts freely with the face itself."], "note_on_the_rates": "The bound precursor hardly leaves at these temperatures, so its metal is taken up however slowly it then reacts.", "rates": {"celsius": [250, 400, 550], "gas_pressure_Pa": 10, "log10_collisions_with_a_site_per_second": [4.1, 4.1, 4.0], "the_whole_molecule": {"vibrations": "estimated", "entropy_of_adsorption_J_per_mol_K_at_400_C_and_1_bar": -218, "desorption": {"log10_prefactor_per_second_at_400_C": 19.3, "arrhenius_activation_energy_eV_at_400_C": {"r²SCAN+rVV10": 5.27, "rev-vdW-DF2": 4.44, "optB88-vdW": 4.69}, "log10_rate_constant_per_second": {"r²SCAN+rVV10": [-31.6, -20.2, -13.0], "rev-vdW-DF2": [-23.5, -13.9, -7.9], "optB88-vdW": [-25.9, -15.8, -9.4], "spread": [8.1, 6.3, 5.1]}}, "log10_share_of_sites_taken_if_it_did_not_react": {"r²SCAN+rVV10": [0.0, 0.0, 0.0], "rev-vdW-DF2": [0.0, 0.0, 0.0], "optB88-vdW": [0.0, 0.0, 0.0], "spread": [0.0, 0.0, 0.0]}}}, "notes_on_the_results": {"doubts": ["The program warned of the electronic state or energy of the layer alone (density in vacuum).", "No reaction with lasting products was found, which doesn't show that there is none."]}}, "run_times": ["annealing of the layer with the learned potential PET-MAD and D3(BJ), 2 runs (220 to 235 atoms): 536 to 1,223 s each on 16 vCPUs (AMD EPYC, Intel Xeon).", "search for the precursor's poses on the layer with the learned potential PET-MAD and D3(BJ), 2 runs (226 to 241 atoms): 1,214 to 1,277 s each on 16 vCPUs (AMD EPYC).", "search for the precursor's reaction in the layer with the learned potential PET-MAD and D3(BJ), 2 runs (226 to 241 atoms): 3,597 to 3,772 s each on 16 vCPUs (AMD EPYC, Intel Xeon).", "r²SCAN+rVV10 relaxation of a molecule in the DFT code, with the learned potential PET-MAD choosing the steps (6 atoms): 102 s on 8 vCPUs (AMD EPYC).", "r²SCAN+rVV10 single point of a molecule in the DFT code, with a search for lower electronic states (6 atoms): 49 s on 8 vCPUs (AMD EPYC).", "r²SCAN+rVV10 relaxation, with the learned potential PET-MAD choosing the steps, 6 runs (226 to 241 atoms): 699 to 2,160 s each on 32 vCPUs (AMD EPYC, Intel Xeon).", "anneals by molecular dynamics, and relaxations with a learned potential, and not DFT, 2 runs (226 to 241 atoms): 166 to 181 s each on one shared H100.", "r²SCAN+rVV10 relaxation, with the learned potential PET-MAD choosing the steps, 4 runs (220 to 235 atoms): 79 to 1,833 s each on 16 vCPUs (AMD EPYC, Intel Xeon).", "r²SCAN+rVV10 single point, with a search for lower electronic states, 2 runs (220 to 235 atoms): 762 to 1,342 s each on 16 vCPUs (AMD EPYC, Intel Xeon).", "r²SCAN+rVV10 single point, with a search for lower electronic states, 2 runs (226 to 241 atoms): 364 to 929 s each on 32 vCPUs (AMD EPYC, Intel Xeon).", "rev-vdW-DF2 single point, with a search for lower electronic states, 2 runs (220 to 235 atoms): 273 to 331 s each on 16 vCPUs (AMD EPYC).", "optB88-vdW single point, with a search for lower electronic states, 2 runs (220 to 235 atoms): 493 to 633 s each on 16 vCPUs (AMD EPYC, Intel Xeon).", "rev-vdW-DF2 single point of a molecule in the DFT code, with a search for lower electronic states (6 atoms): 35 s on 8 vCPUs (AMD EPYC).", "optB88-vdW single point of a molecule in the DFT code, with a search for lower electronic states (6 atoms): 52 s on 8 vCPUs (AMD EPYC).", "rev-vdW-DF2 single point, with a search for lower electronic states, 2 runs (226 to 241 atoms): 196 to 298 s each on 32 vCPUs (AMD EPYC).", "optB88-vdW single point, with a search for lower electronic states, 2 runs (226 to 241 atoms): 276 to 380 s each on 32 vCPUs (AMD EPYC, Intel Xeon)."]}